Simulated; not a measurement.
{"formula": "Sr3Ga2P4", "space_group": "Pnnm", "property": "relaxed structure and formation energy", "method": {"name": "r²SCAN+rVV10", "program": "dft"}, "notes": ["A learned potential took the relaxation's first steps, and DFT finished it. No distortion of lower symmetry was looked for, except any that an order of spins or orbitals brings, so the crystal may be unstable against one.", "The hull is built from a list of measured and predicted phases of these elements, in the same method. Most of those were relaxed by a learned potential and then loosely by DFT, which in a few left the potential's cell as it was.", "A label such as Sr1 counts that element's sites, in the structure's order."], "caution": "Some of these results are doubtful; see the notes after them.", "values": {"formation_energy_eV_per_atom": -1.034, "energy_above_hull_meV_per_atom": 25, "cohesive_energy_eV_per_atom": 3.93, "band_gap_eV": 0.78, "gap_is_direct": true, "least_direct_gap_eV": 0.78, "density_g_per_cm3": 3.92, "volume_Å3_per_atom": 24.74, "magnetic_order": "none", "dimensions_of_bonding": 3, "is_polar": false, "nearest_neighbours_Å": {"Ga–P": 2.38, "Sr–P": 2.99}, "neighbours": {"Sr1": "6 P (4 at 2.99 and 2 at 3.08 Å) [SrP₆ octahedron, angles 84 to 96°]", "Sr2": "6 P (5 at 2.99 to 3.11 and 1 at 3.87 Å), 3 Ga (2 at 3.58 and 1 at 3.63 Å) and 1 Sr at 3.77 Å [SrP₆ octahedron, uneven bonds, angles 81 to 106°]", "Ga": "4 P (1 at 2.38, 1 at 2.40 and 2 at 2.51 Å) [GaP₄ tetrahedron, angles 98 to 112°]", "P1": "2 Ga at 2.38 and 2.40 Å (82° apart) and 4 Sr at 2.99 Å", "P2": "2 Ga at 2.51 Å (110° apart) and 5 Sr (4 at 3.05 to 3.11 and 1 at 3.87 Å)"}, "shortest_distances_of_other_pairs_Å": {"Ga–Ga": 3.13, "Sr–Ga": 3.53}, "lowest_mixture_of_other_formulas": [{"formula": "Sr3GaP3", "space_group": "Cmce", "share_of_atoms": 0.778, "formation_energy_eV_per_atom": -1.195}, {"formula": "GaP", "space_group": "F-43m", "share_of_atoms": 0.222, "formation_energy_eV_per_atom": -0.515, "structure_is_from": "the Materials Project"}], "energy_above_that_mixture_meV_per_atom": 10}, "measured": ["Measured on Sr3Ga2P4 (monoclinic, C2/c): density 3.931 g/cm³ (single crystal, 200 K, X-ray density)."], "structure": {"cell": {"a": 6.853, "b": 15.832, "c": 4.104}, "sites": [["Sr", "2a", 0, 0, 0], ["Sr", "4g", 0.297, 0.2006, 0], ["Ga", "4g", 0.1258, 0.4176, 0], ["P", "4g", 0.219, 0.5634, 0], ["P", "4g", 0.2601, 0.841, 0]], "relaxed_in": "r²SCAN+rVV10", "before_relaxation": {"source": "a calculated one from the Open Quantum Materials Database", "space_group": "Pnnm", "cell": {"a": 6.875, "b": 15.933, "c": 4.143}, "sites": [["Sr", "2a", 0, 0, 0], ["Sr", "4g", 0.2951, 0.1996, 0], ["Ga", "4g", 0.1264, 0.4171, 0], ["P", "4g", 0.2208, 0.5635, 0], ["P", "4g", 0.2594, 0.8402, 0]]}}, "notes_on_the_results": {"notes": ["Through its 6 P, Sr1 shares faces with 2 Sr, edges with 2 Sr and 4 Ga, and corners with 10 Sr (Sr–P–Sr 121 to 138°) and 4 Ga. Through its 6 P, Sr2 shares a face with 1 Sr, edges with 6 Sr and 3 Ga, and corners with 7 Sr (Sr–P–Sr 121 to 158°) and 6 Ga. Through its 4 P, Ga shares edges with 5 Sr and 1 Ga, and corners with 8 Sr and 2 Ga (Ga–P–Ga 110°).", "The formation energy is relative to fcc Sr (ferromagnetic in r²SCAN+rVV10, unlike the real metal; the moments lower that metal by about 8 meV per Sr atom), α-Ga and black P (measured enthalpies usually start from red P or else from white P, which lies higher).", "The crystal lies 25 meV per atom above another structure of this formula, one from the Materials Project in space group C2/c. That structure has a formation energy of −1.059 eV per atom and 24.7 Å³ per atom, and is listed with 18 atoms in its primitive cell. On its own mesh of k-points, that structure's gap is 1.5 eV in r²SCAN+rVV10. The Materials Project or the COD lists a sample in that space group.", "The relaxed crystal is itself among the listed phases, one built by analogy with a form of Sr₃In₂P₄.", "No moments survive from a start with parallel spins.", "The band gap is direct, at Γ.", "At its size, the gap in r²SCAN+rVV10 is typically 20 to 40% too narrow, by our tests, and can be under half the real one."], "on_the_method": {"known_error": "On compounds with a large volume per atom in our tests, it missed measured formation enthalpies by 0.06 eV per atom and volumes by 1.7% on average. Its competing phases and elements may have used any of our builds. Put on one zero, their energies agreed within 0.13 meV per atom in nine of ten, but about one magnetic run in fifty ended in another state."}}, "run_times": {"relaxation_and_ground_state": ["The learned potential PET-MAD, first guess at the structure, which DFT may not use (18 atoms): 15 s on 4 vCPUs (AMD EPYC).", "r²SCAN+rVV10 single point (18 atoms, 24 k-points, spin-polarised): 17 s on 4 vCPUs (AMD EPYC).", "r²SCAN+rVV10 single point (18 atoms, 100 k-points): 9 s on 16 vCPUs (AMD EPYC).", "r²SCAN+rVV10 relaxation (18 atoms, 48 k-points, 6 steps): 17 s on 16 vCPUs (AMD EPYC).", "r²SCAN+rVV10 single point with band energies, 2 runs (18 atoms, 48 k-points): 8 s (bands at 16 k-points) and 20 s (bands at 90 k-points) on 16 vCPUs (AMD EPYC).", "Together these used 17 vCPU-minutes."]}}